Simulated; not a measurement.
{"formula": "MgCoRh2", "space_group": "P4/mmm", "property": "magnetic moments under pressure", "method": {"name": "r²SCAN, from cells of slightly less and more volume with the shape and atoms relaxed, at 0 K", "program": "dft", "known_error": "In our tests of r²SCAN on three strongly magnetic metals, the net moment's fall with pressure was within 12% of the measured one in two of them, but three times too small in YFe₂, and in 29 crystals whose d ln m/d ln V was 1 or more, another meta-GGA found no magnetic order in half, and typically differed by a factor of two in the rest."}, "notes": ["The remaining notes are on the crystal's structure and ground state.", "r²SCAN puts the magnetic metals Cr, Fe and Co too low in energy beside many of their compounds, so one that has been made can seem unstable, most of all where that element is among its competing phases.", "r²SCAN can give a metal moments that are too large, or that the real one lacks, and can choose the wrong order."], "caution": "The crystal's structure or ground state is in some doubt; see the notes after the results.", "values": {"log_moment_slope_with_log_volume": 0.28, "hydrostatic_bulk_modulus_GPa": 157}, "structure": {"cell": {"a": 3.019, "c": 6.125}, "sites": [["Mg", "1a", 0, 0, 0], ["Co", "1b", 0, 0, 0.5], ["Rh", "2h", 0.5, 0.5, 0.2697]], "relaxed_in": "r²SCAN", "starting_structure": "a calculated one from the Alexandria database"}, "ground_state": {"method": "r²SCAN", "program": "dft", "energy_above_hull_meV_per_atom": 21, "magnetic_order": "ferromagnetic"}, "notes_on_the_results": {"notes": ["With 2% less and more volume (steps of 0.02 in ln V), and the shape and atoms relaxed, in the same magnetic order, the pressure changes by +3.29 and −2.99 GPa, which is a bulk modulus of 157 GPa. Each 1% of volume changes a by 0.28% and c by 0.44%.", "The integral of the spin density's size, which is 1.07 μB per atom, changes by −0.55% when squeezed and by +0.57% when stretched, so d ln m/d ln V is 0.28. The net moment changes by −0.008 and +0.009 μB per formula unit.", "The remaining notes are on the crystal's structure and ground state.", "The ground state leaves out spin–orbit coupling, which is strong on Rh, and can change or remove the moments, and with them the order and any gap."]}, "run_times": {"this_property": ["r²SCAN relaxation in a fixed cell, 5 runs (4 atoms, 3,872 k-points, spin-polarised): from 17 s (1 step) to 35 s (3 steps) on 16 vCPUs (Intel Xeon), summing to 2.1 min."]}}